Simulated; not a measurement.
{"material": "P6₃/mmc Co(0001) on P6₃/mcm Ti₅Si₃(0001)", "family": "joints between two conductors", "design": {"substrate": "Ti5Si3", "film": "Co", "fit": 1}, "method": "One abrupt interface between two stoichiometric slabs in vacuum, at 0 K, with the film strained to the substrate. Indices are on the axes of each space group's standard setting. Each crystal was relaxed beforehand in r²SCAN+rVV10 in VASP. The learned potential PET-MAD ranked its faces and endings, and with D3 chose the arrangement, and but for magnetic metals and some other magnets set the film's thinning and inner displacements and each slab's far face, which DFT holds as they are. r²SCAN+rVV10 in our DFT code (PAW, 480 eV, dipole correction) relaxed up to 6 Å on each side of the interface, and the same atoms of each slab alone, for up to three pairs of endings. The values are those of the pair with the highest work of separation less the cost of its two cuts, which is the potential's less what the bare slabs gain in DFT.", "check_against_measurements": {"summary": "The works were compared with published values for 30 pairs. The 6 pairs of solid elements, whose values rest on estimated surface energies, were 0.27 J/m² off (root mean square), but the 24 of a metal on a carbide, nitride or boride, mostly measured as liquid drops and then raised by 28% (the median by which the solid metals' calculated surface energies exceed their liquids' measured surface tensions), were 1.3 J/m² too high on average, and their differences hardly beat predicting none (1.15 against 1.26 J/m²). The work functions of 41 faces, nearly all of elements, were 0.31 eV off, and 0.11 eV too low on average. Works between other compounds, and the distance, are unchecked. About a fifth of the library was added after this comparison: most of its magnets, ordered alloys and semimetals, every crystal of over 24 atoms, and those with Pr, Nd or a noble gas.", "properties": {"work of separation": {"bar": "missed, with an error in a change of 1.18 J/m², against a bar of 0.45 and 1.44 for predicting no change", "least_change_taken_as_resolved": "1.45 J/m²"}, "contact potential": {"bar": "missed, with an error in a change of 0.41 eV, against a bar of 0.30 and 0.82 for predicting no change", "least_change_taken_as_resolved": "0.45 eV"}}}, "warnings": ["Nothing tests how far the two crystals would react in time, or whether this interface could be grown. Other faces, endings or oxygen contents can give very different values."], "substrate": {"formula": "Ti5Si3", "space_group": "P6_3/mcm", "lattice_lengths_A": [7.44, 7.44, 5.104], "face": "(0001)", "cells_in_the_ending": 1, "outer_planes_before_relaxing": "Ti₃Si₃, Ti₂ at 1.3 Å, Ti₃Si₃ at 2.6 Å", "on_the_relaxed_bare_face": "each element's outermost atom lies at a depth of 0.0 Å for Si and 0.2 Å for Ti", "bare_work_function_eV": 4.41}, "film": {"formula": "Co", "space_group": "P6_3/mmc", "lattice_lengths_A": [2.466, 2.466, 4.003], "face": "(0001)", "cells_in_the_ending": 1, "outer_planes_before_relaxing": "Co, Co at 2.0 Å", "note": "The lattice lengths are the unstrained crystal's, and the bare levels the strained film's.", "bare_work_function_eV": 5.05}, "fit": "9 cells of Co(0001) on 1 of Ti₅Si₃(0001), with [2-1-10] along [11-20], in 47.9 Å² and 94 atoms; the film is strained by +0.6% and +0.6% in the plane and −0.6% along its normal", "values": {"work_of_separation_J_per_m2": 4.21, "shortest_distance_across_A": 2.27, "contact_potential_eV": 0.64}, "standard_errors": {}, "definitions": {"work_of_separation_J_per_m2": "The energy to part the interface into two relaxed slabs, with the film still strained.", "shortest_distance_across_A": "The shortest distance between an atom of the substrate and one of the film.", "contact_potential_eV": "The film's work function less the substrate's, on the bare faces that join."}, "search": ["the learned potential PET-MAD, with D3's dispersion, relaxed 32 placings of 3 pairs of endings, and has a work of separation of 5.03 J/m² for this one", "Ti₅Si₃ ends, before relaxing and in one cell of its face, in Ti₃Si₃, Ti₂ at 1.3 Å, Ti₃Si₃ at 2.6 Å", "Co ends, before relaxing and in one cell of its face, in Co, Co at 2.0 Å", "the potential has no spin, and was given Ni in place of Co", "in the search, ferromagnetic Co kept its bulk's structure throughout"], "other_endings": ["in the same DFT with Ti₅Si₃ ending in Ti, Ti₃Si₃ at 1.3 Å, Ti₂ at 2.6 Å (the cut goes through a plane of Ti₂, and leaves it partly filled, with Ti), which ranks 0.69 J/m² behind: contact potential +1.80 eV and work of separation 3.57 J/m², with a bare work function of 3.25 eV for Ti₅Si₃ and Co–Ti nearest across (its joined cell's furthest atom, of Co, moved 0.33 Å)", "in the same DFT with Ti₅Si₃ ending in Ti₂, Ti₃Si₃ at 1.3 Å, Ti₂ at 2.6 Å, which ranks 0.87 J/m² behind: contact potential +2.14 eV and work of separation 3.36 J/m², with a bare work function of 2.91 eV for Ti₅Si₃ and Co–Ti nearest across (its joined cell's furthest atom, of Co, moved 0.46 Å)"], "bonding": "shortest distance across 2.27 Å (Co–Si, the film's atom first); contacts within 1.17 times their covalent radii and 0.7 Å of both atoms' shortest: Co–Si 18.8 per nm² at 2.27–2.60 Å, Co–Ti 22.9 per nm² at 2.38–3.07 Å", "structure": {"cell_A": [[7.44, 0.0, 0.0], [-3.72, 6.443, 0.0], [0.0, 0.0, 38.4]], "symbols": "Ti Ti Ti Ti Ti Si Si Si Ti Ti Ti Ti Ti Si Si Si Ti Ti Ti Ti Ti Si Si Si Ti Ti Ti Ti Ti Si Si Si Ti Ti Ti Ti Ti Si Si Si Co Co Co Co Co Co Co Co Co Co Co Co Co Co Co Co Co Co Co Co Co Co Co Co Co Co Co Co Co Co Co Co Co Co Co Co Co Co Co Co Co Co Co Co Co Co Co Co Co Co Co Co Co Co", "substrate_atoms": 40, "positions_from_the_learned_potential_A": [[3.72, 2.15, 7.61], [-0.0, 4.29, 7.61], [-2.8, 4.85, 9.03], [5.59, 0.0, 9.03], [0.92, 1.6, 9.03], [5.97, 2.55, 8.79], [2.94, 0.0, 8.79], [2.25, 3.9, 8.79], [-0.0, 4.3, 10.11], [3.72, 2.15, 10.11], [6.51, 1.61, 11.41], [-1.86, 6.44, 11.41], [2.79, 4.83, 11.41], [5.18, 3.91, 11.45], [0.8, 6.44, 11.45], [1.46, 2.53, 11.45], [3.72, 2.15, 12.69], [-0.0, 4.29, 12.69], [4.65, 4.83, 13.97], [1.86, 6.44, 13.97], [0.93, 1.61, 13.97], [-1.46, 2.53, 13.97], [-0.8, 6.44, 13.97], [2.26, 3.92, 13.97], [0.0, 4.3, 15.24], [3.72, 2.15, 15.25], [6.52, 1.59, 16.5], [1.84, 0.0, 16.5], [2.81, 4.85, 16.49], [5.2, 3.88, 16.48], [4.48, 0.0, 16.48], [1.48, 2.56, 16.48], [3.72, 2.15, 17.96], [-0.0, 4.3, 17.91], [-2.78, 4.85, 18.85], [1.88, 6.43, 18.85], [0.91, 1.61, 18.85], [-1.41, 2.51, 18.99], [-0.83, 6.42, 18.99], [2.25, 3.96, 18.98], [3.72, 3.6, 30.79], [2.48, 2.88, 28.8], [3.72, 3.6, 26.81], [2.48, 2.88, 24.82], [3.72, 3.6, 22.83], [2.48, 2.88, 20.84], [-1.24, 3.6, 30.79], [4.96, 2.88, 28.8], [-1.24, 3.6, 26.81], [4.96, 2.88, 24.82], [-1.24, 3.6, 22.83], [4.96, 2.88, 20.84], [1.24, 3.6, 30.79], [0.0, 2.88, 28.8], [1.24, 3.6, 26.81], [0.0, 2.88, 24.82], [1.24, 3.6, 22.83], [0.0, 2.88, 20.84], [4.96, 1.45, 30.79], [3.72, 0.73, 28.8], [4.96, 1.45, 26.81], [3.72, 0.73, 24.82], [4.96, 1.45, 22.83], [3.72, 0.73, 20.84], [0.0, 1.45, 30.79], [6.2, 0.73, 28.8], [0.0, 1.45, 26.81], [6.2, 0.73, 24.82], [0.0, 1.45, 22.83], [6.2, 0.73, 20.84], [2.48, 1.45, 30.79], [1.24, 0.73, 28.8], [2.48, 1.45, 26.81], [1.24, 0.73, 24.82], [2.48, 1.45, 22.83], [1.24, 0.73, 20.84], [2.48, 5.75, 30.79], [1.24, 5.03, 28.8], [2.48, 5.75, 26.81], [1.24, 5.03, 24.82], [2.48, 5.75, 22.83], [1.24, 5.03, 20.84], [-2.48, 5.75, 30.79], [3.72, 5.03, 28.8], [-2.48, 5.75, 26.81], [3.72, 5.03, 24.82], [-2.48, 5.75, 22.83], [3.72, 5.03, 20.84], [0.0, 5.75, 30.79], [-1.24, 5.03, 28.8], [0.0, 5.75, 26.81], [-1.24, 5.03, 24.82], [0.0, 5.75, 22.83], [-1.24, 5.03, 20.84]], "relaxed_positions_A": [[3.72, 2.15, 7.61], [-0.0, 4.29, 7.61], [-2.8, 4.85, 9.03], [5.59, 0.0, 9.03], [0.92, 1.6, 9.03], [5.97, 2.55, 8.79], [2.94, 0.0, 8.79], [2.25, 3.9, 8.79], [-0.0, 4.3, 10.11], [3.72, 2.15, 10.11], [6.51, 1.61, 11.41], [-1.86, 6.44, 11.41], [2.79, 4.83, 11.41], [5.18, 3.91, 11.45], [0.8, 6.44, 11.45], [1.46, 2.53, 11.45], [3.72, 2.15, 12.69], [-0.0, 4.29, 12.69], [4.65, 4.83, 13.97], [1.86, 6.44, 13.97], [0.93, 1.61, 13.97], [-1.46, 2.53, 13.97], [-0.8, 6.44, 13.97], [2.26, 3.92, 13.97], [0.0, 4.3, 15.24], [3.72, 2.15, 15.25], [6.51, 1.6, 16.49], [1.85, 0.01, 16.49], [2.8, 4.84, 16.49], [5.2, 3.89, 16.47], [4.49, -0.0, 16.47], [1.47, 2.56, 16.47], [3.72, 2.15, 17.94], [0.0, 4.3, 17.92], [-2.78, 4.85, 18.82], [1.88, 6.44, 18.82], [0.92, 1.61, 18.82], [-1.42, 2.51, 18.99], [-0.83, 6.43, 18.99], [2.27, 3.96, 18.99], [3.72, 3.6, 30.85], [2.48, 2.88, 28.86], [3.72, 3.6, 26.87], [2.48, 2.88, 24.91], [3.71, 3.59, 22.88], [2.48, 2.78, 20.92], [-1.24, 3.6, 30.85], [4.96, 2.88, 28.86], [-1.24, 3.6, 26.87], [4.97, 2.88, 24.91], [-1.23, 3.58, 22.84], [4.89, 2.93, 20.92], [1.24, 3.6, 30.85], [0.0, 2.88, 28.86], [1.24, 3.6, 26.87], [0.0, 2.88, 24.91], [1.26, 3.61, 22.84], [0.03, 2.91, 20.84], [4.96, 1.45, 30.85], [3.72, 0.73, 28.86], [4.96, 1.45, 26.87], [3.73, 0.73, 24.91], [4.97, 1.46, 22.88], [3.81, 0.77, 20.91], [0.0, 1.45, 30.85], [6.2, 0.73, 28.86], [0.0, 1.45, 26.87], [6.22, 0.74, 24.9], [0.06, 1.46, 22.87], [6.28, 0.83, 20.94], [2.48, 1.45, 30.85], [1.24, 0.73, 28.86], [2.48, 1.45, 26.87], [1.25, 0.72, 24.9], [2.49, 1.44, 22.88], [1.3, 0.61, 20.95], [2.48, 5.74, 30.85], [1.24, 5.03, 28.86], [2.48, 5.74, 26.87], [1.24, 5.02, 24.91], [2.44, 5.78, 22.87], [1.2, 5.02, 20.85], [-2.48, 5.74, 30.85], [3.72, 5.03, 28.86], [-2.48, 5.74, 26.87], [3.71, 5.03, 24.9], [-2.49, 5.69, 22.87], [3.6, 5.03, 20.94], [0.0, 5.74, 30.85], [-1.24, 5.03, 28.86], [0.0, 5.74, 26.87], [-1.23, 5.03, 24.91], [-0.01, 5.75, 22.83], [-1.21, 4.98, 20.85]], "largest_force_eV_per_A": 0.031}, "run_times": ["structure search with the learned potential PET-MAD and D3 (94 atoms): 181 s on 16 vCPUs (AMD EPYC).", "r²SCAN+rVV10 relaxation of a slab in our DFT code, 7 runs (40 to 94 atoms): 61 to 2,913 s each on 16 vCPUs (AMD EPYC, Intel Xeon).", "r²SCAN+rVV10 single point of a slab in our DFT code, 2 runs (94 atoms): 357 to 573 s each on 60 vCPUs (Intel Xeon).", "r²SCAN+rVV10 single point of a slab in our DFT code, 4 runs (40 to 54 atoms): 44 to 153 s each on 16 vCPUs (AMD EPYC, Intel Xeon).", "r²SCAN+rVV10 relaxation of a slab in our DFT code (94 atoms): 4,577 s on 16 vCPUs (AMD EPYC).", "r²SCAN+rVV10 single point of a slab in our DFT code (94 atoms): 11,795 s on 60 vCPUs (Intel Xeon)."]}